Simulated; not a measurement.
{"formula": "NiInO3", "space_group": "Pnma", "property": "band gap", "method": {"name": "HSE06, without phonons or spin–orbit coupling", "program": "dft", "known_error": "In our tests HSE06 and r²SCAN disagreed on which magnets are half-metals, as on Co₂MnSi and Co₂FeSi, and we have no test of one spin's gap against measurement."}, "notes": ["HSE06 exaggerates a metal's splitting of the spins, and can make a half-metal of one that really has no such gap, or no moments.", "The calculation keeps the crystal's symmetry, so it could miss a gap that needs orbitals or charges to order, or atoms to pair.", "The remaining notes are on the crystal's structure and ground state.", "r²SCAN+U can choose the wrong magnetic order, or give one to a crystal that really has none."], "caution": "The crystal's structure or ground state is in some doubt; see the notes after the results.", "values": {"band_gap_eV": 0.0, "gap_of_one_spin_eV": 3.92, "sizes_of_the_largest_moments_within_atomic_spheres_μB": {"Ni": 1.15}}, "structure": {"cell": {"a": 5.315, "b": 7.514, "c": 5.09}, "sites": [["Ni", "4a", 0, 0, 0], ["In", "4c", 0.0649, 0.25, 0.4771], ["O", "4c", 0.4488, 0.25, 0.6222], ["O", "8d", 0.199, 0.5655, 0.6976]], "relaxed_in": "r²SCAN+U (U = 2.4 eV on Ni)", "starting_structure": "a calculated one from the Alexandria database"}, "ground_state": {"method": "r²SCAN+U", "program": "dft", "energy_above_hull_meV_per_atom": 68, "band_gap_eV": 0.0, "magnetic_order": "ferromagnetic"}, "notes_on_the_results": {"notes": ["It is a half-metal in HSE06: the minority spin has a gap of 3.92 eV, with the Fermi level about 1.4 eV above the gap's lower edge.", "In r²SCAN+U it is a half-metal too.", "The remaining notes are on the crystal's structure and ground state.", "The crystal comes out as a metal with its U, which suits insulators: a U favours moments, and an order of charges or orbitals that would open a gap can be missed."]}, "run_times": {"this_property": ["HSE06 single point with band energies, 2 runs (20 atoms, 90 k-points, bands at 15 k-points, spin-polarised): 14 to 15 min each on 16 vCPUs (AMD EPYC).", "PBEsol+U single point, 6 runs (20 atoms, 18 k-points, spin-polarised): 9 to 15 s each on 4 vCPUs (AMD EPYC), summing to 72 s.", "PBEsol+U search for the lowest filling of the orbitals (20 atoms, 18 k-points, spin-polarised, light settings): 12 s on 4 vCPUs (AMD EPYC).", "Together these used 7.9 vCPU-hours."]}}